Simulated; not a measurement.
{"formula": "VOF2", "space_group": "P1", "property": "electric field gradients and quadrupole couplings", "method": {"name": "r²SCAN+U (U = 1 eV on V)", "program": "dft", "known_error": "In our tests on 74 crystals, none a known magnet or with a U, 83 quadrupole couplings lay typically 10% from the measured ones, but small ones can be far off, and in four salts with nearly degenerate d orbitals Fe's Mössbauer splittings were mostly 1.6 to 3 times too large."}, "notes": ["The gradients are for atoms at rest. Vzz is the tensor's principal value of largest size. A coupling is the size of eQVzz/h, for the isotope's tabulated quadrupole moment Q (Stone, IAEA, INDC(NDS)-0833, 2021). A site's number counts its element's sites in the structure's order.", "The gradients are those of the magnetic state, whose order, uneven filling of the orbitals or slight distortion can give a site a gradient or an asymmetry that the structure's symmetry forbids. Where it makes a site's atoms differ, the largest is given. An NQR line leaves out the hyperfine field of that order, which would split it.", "The remaining notes are on the crystal's structure and ground state.", "In our tests on five chlorides and bromides, the gap in r²SCAN with a U was up to 1.5 eV too narrow. We have tested no fluoride, whose gap may be several eV too narrow.", "r²SCAN+U can choose the wrong magnetic order, or give one to a crystal that really has none."], "caution": "Some of these results are doubtful; see the notes after them.", "structure": {"cell": {"a": 5.121, "b": 5.12, "c": 13.101, "alpha": 89.46, "beta": 89.8, "gamma": 60.45}, "sites": [["V", "1a", 0, 0, 0], ["V", "1a", 0.0147, 0.9595, 0.4949], ["V", "1a", 0.3048, 0.3315, 0.8373], ["V", "1a", 0.3417, 0.3588, 0.3287], ["V", "1a", 0.6331, 0.6385, 0.6662], ["V", "1a", 0.693, 0.6684, 0.1625], ["O", "1a", 0.0876, 0.679, 0.4187], ["O", "1a", 0.0996, 0.2494, 0.9134], ["O", "1a", 0.348, 0.74, 0.5876], ["O", "1a", 0.4194, 0.5562, 0.2491], ["O", "1a", 0.5858, 0.4296, 0.7512], ["O", "1a", 0.9014, 0.7495, 0.0879], ["F", "1a", 0.0057, 0.3825, 0.2514], ["F", "1a", 0.249, 0.1001, 0.4227], ["F", "1a", 0.2672, 0.6677, 0.9177], ["F", "1a", 0.3204, 0.9363, 0.0905], ["F", "1a", 0.4218, 1.0027, 0.7434], ["F", "1a", 0.6021, 0.9694, 0.2645], ["F", "1a", 0.6642, 0.2673, 0.4234], ["F", "1a", 0.6775, 0.0667, 0.9126], ["F", "1a", 0.7288, 0.3352, 0.0811], ["F", "1a", 0.7533, 0.9202, 0.5874], ["F", "1a", 0.9235, 0.3355, 0.5871], ["F", "1a", 0.9978, 0.5975, 0.7466]], "relaxed_in": "r²SCAN+U (U = 1 eV on V)", "starting_structure": "a calculated one from the Materials Project"}, "values": {"sites": {"V1": {"Vzz_1e21_V_per_m2": -12.4, "asymmetry": 0.04, "Vzz_axis": "towards a neighbouring O", "isotope": "51V", "quadrupole_coupling_size_MHz": 15.6, "highest_NQR_line_MHz": 3.35}, "V2": {"Vzz_1e21_V_per_m2": 5.7, "asymmetry": 0.06, "Vzz_axis": "towards a neighbouring O", "isotope": "51V", "quadrupole_coupling_size_MHz": 7.17, "highest_NQR_line_MHz": 1.54}, "V3": {"Vzz_1e21_V_per_m2": 1.05, "asymmetry": 0.59, "Vzz_axis": "at 83° to its shortest bond (to O)", "isotope": "51V", "quadrupole_coupling_size_MHz": 1.32, "highest_NQR_line_MHz": 0.272}, "V4": {"Vzz_1e21_V_per_m2": -1.26, "asymmetry": 0.5, "Vzz_axis": "at 80° to its shortest bond (to O)", "isotope": "51V", "quadrupole_coupling_size_MHz": 1.58, "highest_NQR_line_MHz": 0.33}, "V5": {"Vzz_1e21_V_per_m2": -6.75, "asymmetry": 0.95, "Vzz_axis": "at 36° to its shortest bond (to O)", "isotope": "51V", "quadrupole_coupling_size_MHz": 8.49, "highest_NQR_line_MHz": 1.64}, "V6": {"Vzz_1e21_V_per_m2": 0.48, "asymmetry": 0.58, "Vzz_axis": "at 60° to its shortest bond (to O)", "isotope": "51V", "quadrupole_coupling_size_MHz": 0.608, "highest_NQR_line_MHz": 0.126}, "O1": {"Vzz_1e21_V_per_m2": -1.87, "asymmetry": 0.73, "isotope": "17O", "quadrupole_coupling_size_MHz": 1.16, "highest_NQR_line_MHz": 0.321}, "O2": {"Vzz_1e21_V_per_m2": 0.69, "asymmetry": 0.24, "isotope": "17O", "quadrupole_coupling_size_MHz": 0.428, "highest_NQR_line_MHz": 0.127}, "O3": {"Vzz_1e21_V_per_m2": -4.45, "asymmetry": 0.2, "isotope": "17O", "quadrupole_coupling_size_MHz": 2.75, "highest_NQR_line_MHz": 0.819}, "O4": {"Vzz_1e21_V_per_m2": -0.87, "asymmetry": 0.44, "isotope": "17O", "quadrupole_coupling_size_MHz": 0.539, "highest_NQR_line_MHz": 0.156}, "O5": {"Vzz_1e21_V_per_m2": -4.08, "asymmetry": 0.31, "isotope": "17O", "quadrupole_coupling_size_MHz": 2.53, "highest_NQR_line_MHz": 0.744}, "O6": {"Vzz_1e21_V_per_m2": -0.63, "asymmetry": 0.67, "isotope": "17O", "quadrupole_coupling_size_MHz": 0.387, "highest_NQR_line_MHz": 0.108}, "F1": {"Vzz_1e21_V_per_m2": 11.1, "asymmetry": 0.34}, "F2": {"Vzz_1e21_V_per_m2": 10.9, "asymmetry": 0.09}, "F3": {"Vzz_1e21_V_per_m2": 10.9, "asymmetry": 0.34}, "F4": {"Vzz_1e21_V_per_m2": 11.3, "asymmetry": 0.3}, "F5": {"Vzz_1e21_V_per_m2": 13.9, "asymmetry": 0.09}, "F6": {"Vzz_1e21_V_per_m2": 12.2, "asymmetry": 0.04}, "F7": {"Vzz_1e21_V_per_m2": 12.1, "asymmetry": 0.22}, "F8": {"Vzz_1e21_V_per_m2": 11.3, "asymmetry": 0.31}, "F9": {"Vzz_1e21_V_per_m2": 10.9, "asymmetry": 0.34}, "F10": {"Vzz_1e21_V_per_m2": 11.4, "asymmetry": 0.35}, "F11": {"Vzz_1e21_V_per_m2": 11.4, "asymmetry": 0.21}, "F12": {"Vzz_1e21_V_per_m2": 11.1, "asymmetry": 0.16}}}, "ground_state": {"method": "r²SCAN+U", "program": "dft", "energy_above_hull_meV_per_atom": 26, "magnetic_order": "ferromagnetic", "kind_of_order_is_decided_in_this_method": false}, "notes_on_the_results": {"notes": ["By Löwdin's projections, V1's d orbitals hold 3.08 electrons, and dxy + dx²−y² − (dxz + dyz)/2 − dz² is −0.76, with z along the axis of Vzz; V2's d orbitals hold 3.08 electrons, and dxy + dx²−y² − (dxz + dyz)/2 − dz² is +0.39, with z along the axis of Vzz; V5's d orbitals hold 3.09 electrons, and dxy + dx²−y² − (dxz + dyz)/2 − dz² is −0.27, with z along the axis of Vzz. These counts move charge from anions to cations, so they compare only between sites with like neighbours, and to about 0.03 electron. A positive imbalance makes Vzz more positive, but uneven p orbitals, which aren't counted, often outweigh it.", "Where the asymmetry is near 1, Vzz's sign and axis say little.", "The remaining notes are on the crystal's structure and ground state.", "The crystal lies 26 meV per atom above another structure of this formula, one from our own calculations in space group Cc.", "The magnetic order is undecided, since the lowest states are too close to rank with confidence.", "The electrons with a U may settle in several states, and this is the lowest that a search found in this cell."]}, "run_times": {"this_property": ["r²SCAN+U single point with electric field gradients (24 atoms, 192 k-points, spin-polarised): 3.0 min on 16 vCPUs (AMD EPYC).", "r²SCAN+U single point (24 atoms, 192 k-points, spin-polarised): 3.4 min on 16 vCPUs (AMD EPYC).", "Together these used 1.7 vCPU-hours."]}}